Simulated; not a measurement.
{"formula": "Cs2LiRh3F12", "space_group": "R-3m", "property": "effective masses", "method": {"name": "r²SCAN without spin–orbit coupling or phonons, as the bare bands' conductivity masses, averaged over each edge's carriers at 300 K", "program": "The DFT code and BoltzTraP2 26.3.1"}, "notes": ["A carrier's mass is the harmonic mean over directions.", "The distance to the next band is the least at one k-point, among the states within 0.1 eV of the edge.", "Values are capped at 50 mₑ. A heavier mass is only rough, and the interpolation's noise can make it far too light.", "Coordinates of k are in the reciprocal axes of the conventional cell.", "The remaining notes are on the crystal's structure and ground state.", "In our tests on compounds of Rh, Ir, Pd, Pt or Au with oxygen or a halogen, the gap in r²SCAN was typically 30 to 50% narrower than HSE06's, which may itself be too wide."], "caution": "Some of these results are doubtful; see the notes after them.", "values": {"electron_mass_mₑ": 6.7, "electron_masses_by_direction_mₑ": {"in the ab plane": 4.5, "along c": "over 50"}, "electron_density_of_states_mass_mₑ": 14, "effective_density_of_conduction_states_at_300_K_per_cm3": 1.4e+21, "conduction_bottom_at": "zone-boundary point k = (0, 0, 1.5)", "distance_to_the_next_conduction_band_eV": 0.0, "hole_mass_mₑ": 11, "hole_masses_by_direction_mₑ": {"in the ab plane": 8.2, "along c": 45}, "hole_density_of_states_mass_mₑ": 13, "effective_density_of_valence_states_at_300_K_per_cm3": 1.1e+21, "valence_top_at": "Γ", "distance_to_the_next_valence_band_eV": 0.01}, "structure": {"cell": {"a": 7.262, "c": 18.272}, "sites": [["Cs", "6c", 0, 0, 0.3653], ["Li", "3a", 0, 0, 0], ["Rh", "9d", 0.5, 0, 0.5], ["F", "18h", 0.1331, 0.8669, 0.9381], ["F", "18h", 0.1358, 0.8642, 0.192]], "relaxed_in": "r²SCAN", "starting_structure": "a calculated one from the Alexandria database"}, "ground_state": {"method": "r²SCAN", "program": "dft", "energy_above_hull_meV_per_atom": 0, "magnetic_order": "none"}, "notes_on_the_results": {"notes": ["Electrons, whose edge lies at the zone-boundary point k = (0, 0, 1.5): 4.49 mₑ in the ab plane and 290 along c, with a harmonic mean of 6.68. Their density-of-states mass, with all bands and valleys, is 14.3 mₑ. Two bands meet at the edge, to within 5 meV.", "With spin–orbit coupling the valence top is at the zone-boundary point k = (0, 0, 1.5), so the holes' masses may differ from these.", "The gap of these bands, 1.62 eV, is well under HSE06's with spin–orbit coupling, 3.31, but HSE06 can overstate the gaps of such compounds, so either may be the nearer."], "on_the_method": {"known_error": "We have no test on bands as narrow as its electrons' and holes', whose masses depend strongly on the functional, and whose real carriers often hop as small polarons."}}, "run_times": {"this_property": ["r²SCAN single point with band energies, 2 runs (18 atoms, 50 k-points): 8 s (bands at 32 k-points) and 11 s (bands at 1 k-point) on 4 vCPUs.", "r²SCAN single point with band energies, 3 runs (18 atoms, 50 k-points): from 9 s (bands at 180 k-points) to 26 s (bands at 320 k-points) on 16 vCPUs, summing to 51 s.", "BoltzTraP2, band interpolation and Boltzmann transport (18 atoms, 8 bands, 188 irreducible k-points): 5 s on 4 vCPUs (AMD EPYC).", "Together these used 15 vCPU-minutes."]}}